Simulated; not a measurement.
{"formula": "Na2AgRhO4", "space_group": "P2/m", "property": "magnetic ground state among collinear orders", "method": {"name": "r²SCAN", "program": "dft", "known_error": "On oxides and halides that come out as metals without a U in our tests, it told rightly whether a magnet has a net moment or is an antiferromagnet in 25 of 44, and gave moments to 32 of 38 that have no magnetic order. Its competing phases and elements may have used any of our builds. Put on one zero, their energies agreed within 0.13 meV per atom in nine of ten, but about one magnetic run in fifty ended in another state."}, "notes": ["The moments are spins alone, and a site's is that within a sphere whose radius is about 0.4 of its atom's shortest bond. That holds only a third to three quarters of a 4d or 5d ion's spin.", "A label such as O1 counts that element's sites, in the structure's order.", "Without a U, r²SCAN can turn an insulating oxide or halide with moments into a metal.", "r²SCAN can give a metal moments that are too large, or that the real one lacks, and can choose the wrong order."], "caution": "Some of these results are doubtful; see the notes after them.", "values": {"magnetic_order": "antiferromagnetic", "kind_of_order_is_decided_in_this_method": false, "net_moment_μB_per_formula_unit": 0.0, "site_moments_μB": {"Ag": [0.23, -0.23], "Rh": [0.43, -0.43], "O1": [0.1, -0.1], "O2": [0.17, -0.17]}, "list_of_orders": [{"order": "the ground state's order (spins opposed in none of the Ag–Ag pairs at 3.10 Å, none of the Ag–Rh pairs at 3.42 Å, all at 5.28 Å and all of the Ag–Ag pairs at 5.71 Å)", "energy_meV_per_magnetic_atom": -1.6}, {"order": "spins opposed in none of the Ag–Ag pairs at 3.10 Å, none of the Ag–Rh pairs at 3.42 Å, half at 5.28 Å and half of the Ag–Ag pairs at 5.71 Å", "energy_meV_per_magnetic_atom": -0.8}, {"order": "parallel spins", "energy_meV_per_magnetic_atom": 0}, {"order": "Ag opposed to Rh (spins opposed in none of the Ag–Ag pairs at 3.10 Å, all of the Ag–Rh pairs at 3.42 Å, all at 5.28 Å and none of the Ag–Ag pairs at 5.71 Å) (0.3 μB on Rh)", "energy_meV_per_magnetic_atom": 15.7}, {"order": "spins opposed in all of the Ag–Ag pairs at 3.10 Å and none at 5.71 Å (no moment on Rh)", "energy_meV_per_magnetic_atom": 30}]}, "structure": {"cell": {"a": 5.707, "b": 3.096, "c": 6.091, "beta": 117.74}, "sites": [["Na", "1a", 0, 0, 0], ["Na", "1h", 0.5, 0.5, 0.5], ["Ag", "1c", 0, 0, 0.5], ["Rh", "1e", 0.5, 0.5, 0], ["O", "2m", 0.4574, 0, 0.1937], ["O", "2n", 0.1106, 0.5, 0.7712]], "relaxed_in": "r²SCAN", "starting_structure": "a calculated one from the Alexandria database"}, "ground_state": {"method": "r²SCAN", "program": "dft", "energy_above_hull_meV_per_atom": 27}, "notes_on_the_results": {"notes": ["By their coarse meshes of k-points, the list's energies can be several meV off.", "The magnetic order is undecided, since the lowest states are too close to rank with confidence. One of them has a net moment of 1.3 μB per formula unit, and the values are for another. Spins are parallel out to 3.42 Å, and opposed in all of the Ag–Rh pairs at 5.28 Å and in none at 5.56 Å. The spins form alternating (1 0 −1) layers, 5.0 Å apart.", "This is the lowest state found from 14 collinear starts. The list's distances and energies, per Ag or Rh atom, are from rougher runs with fewer k-points, on the structure relaxed from parallel spins. With the full k-points, and relaxed only where that promised a gain, this state lies 1.9 meV per Ag or Rh atom below parallel spins. Relaxing this order promised next to no gain, so its structure is the one to which the parallel start relaxed. The list leaves out further states, from +7.1 up.", "The ground state leaves out spin–orbit coupling, which is strong on Rh, and can change or remove the moments, and with them the order and any gap."]}}